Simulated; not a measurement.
{"step": "Al(C2H5)2Cl* → Al(C2H5)Cl* + C2H5*", "face": "RuAl(110)", "about": "Part of a network of reactions for the thermal atomic layer deposition of RuAl on itself. The slab was cut from the crystal at rev-vdW-DF2's lattice (a = 2.993 Å), and is 6.3 Å thick, with its lowest 50% of atoms held and Al and Ru outermost. In rev-vdW-DF2 its surface energy is 42% above that of the lowest face that was tried, (100), at chemical potentials midway between those of the film's equilibria with its two neighbouring solids. In rev-vdW-DF2's tests of this slab with Cl, CO and an adatom, a finer k-mesh than the energies' moved an energy of adsorption by up to 0.007 eV (0.4%), a wider cell (where the site was the same) by 0.01 eV (0.6%), and more held layers by 0.05 eV (2.7%), where the percentages are of those energies' mean size. The clean slab has no moment in rev-vdW-DF2, but r²SCAN+rVV10 has a magnetic state that is 1 meV an atom lower, which isn't used.", "method": "Plane-wave PAW DFT in our DFT code. rev-vdW-DF2 made the structures and vibrations, from starts that learned potentials proposed, and r²SCAN+rVV10, optB88-vdW and RPBE are single points on those structures. optB88-vdW is close kin to rev-vdW-DF2, so their agreement shows little, and RPBE has no dispersion, so it binds large fragments too weakly. A star marks what is adsorbed. Each fragment is alone in its cell on a clean face, where a film that grows is crowded and rough. Energies are electronic, with no zero-point energy unless they say so. The slab is Al32Ru32, with its lowest 32 atoms held, in a cell of 1.01 nm² by 25 Å, with a dipole correction. Its k-mesh is 2×2 shifted for structures and 3×3 for energies, which are extrapolated from a Gaussian smearing of 0.2 eV. Each energy had a search for lower electronic states. rev-vdW-DF2's also tested for a magnet, and the other methods have spin only where it found one. Wavenumbers are with the slab held still, so by the reduced mass the stretch of a bond to one of its atoms is too low, by up to about half where that atom is much the lighter. Reactants and products are each at their lowest found, and apart, from runs that aren't among those timed here. Free molecules and solids were relaxed in rev-vdW-DF2 too, in cells and meshes of their own, and each method has one cutoff for them and the slab. Atoms count as bonded within 1.22 times the sum of their covalent radii plus 0.1 Å, and hollows of different stacking aren't told apart.", "search": "The learned potential PET-MAD began 18 scans and 40 guesses with the bonds half made, and refined the lowest, which it also tried at 24 other places. Another learned potential climbed from 32 copies of the lowest tops. DFT tried 2 of the lowest paths, and a lower one may exist. Moves between sites and conformers are taken to be faster than the step. One calculator jumped between all these structures, which is the likely cause of any warning on its trajectory's energy.", "known_errors": ["Against 15 barriers of small molecules on Ru, Rh, Ir and NiAl, derived from measurements (three are those of functionals that match molecular beams, one of them RPBE), the mean absolute error was 0.41 eV (46% of the mean size) in rev-vdW-DF2, 0.50 (55%) in r²SCAN+rVV10, 0.35 (39%) in optB88-vdW and 0.16 (18%) in RPBE. On average rev-vdW-DF2 put the 7 from the gas 0.56 eV (77%) too low, the 5 splittings on the surface 0.29 eV (31%) too low and the 3 recombinations 0.28 eV (22%) too high. In rev-vdW-DF2, 29 differences between them of over 0.2 eV (0.87 on average) were 58% off, and 86% had the right sign. So rev-vdW-DF2 missed our pass mark (0.2 eV and 25%, with differences under 50% off and 85% right in sign). RPBE met it. Trends between faces are barely tested. No measured case had a halogen, a precursor or a large ligand, or was on Mo or a silicide.", "In all 26 whole reactions that were checked against tabulated enthalpies (of metal halides, carbonyls and RuO₄), all four methods put the way from the gaseous precursor to the film too far uphill, by a mean 1.6 to 1.9 eV a molecule (47% to 57% of the mean size). Their spread doesn't show this error, and how it's shared among the steps is unknown.", "A random 162 steps were searched again on PET-MAD alone, about three times as hard and from another seed. In rev-vdW-DF2 its top was over 0.1 eV lower (about 14% of a typical barrier) in 24, and that much higher in 11. Only 10 of the lower ones were converged saddles that lead to the products, and those were at most 0.5 eV lower.", "As a test of the program alone, VASP made r²SCAN+rVV10 single points on the same structures for 1099 steps of smaller fragments without spin. Its barriers differed from our DFT code's by a mean 0.004 eV (0.6% of their mean size), and by at most 0.03."], "outcome": "The top is a saddle that was converged on DFT's forces, with a negative curvature along its mode. DFT relaxations from its two sides gave the structures before and after it. Those could stop at 0.05 eV/Å, so either may be a shelf and no true minimum.", "top_above_the_reactants_eV": {"rev-vdW-DF2": 0.19, "r²SCAN+rVV10": 0.25, "optB88-vdW": 0.18, "RPBE": 0.11, "range": "0.14 eV, 77% of their mean size (0.07 eV without RPBE)"}, "top_above_the_free_molecule_eV": {"rev-vdW-DF2": -2.16, "r²SCAN+rVV10": -2.47, "optB88-vdW": -2.11, "RPBE": -0.64, "range": "1.83 eV, 99% of their mean size (0.36 eV without RPBE)", "signs": "agree"}, "reaction_energy_eV": {"rev-vdW-DF2": -0.19, "r²SCAN+rVV10": -0.24, "optB88-vdW": -0.06, "RPBE": -0.16, "range": "0.18 eV, 111% of their mean size (0.18 eV without RPBE)", "signs": "agree"}, "rates": {"about": "By transition-state theory, at kT/h over the highest in free energy of the top and the two sides, with no tunnelling, diffusion or count of equivalent paths. Where two fragments meet, a constant is per site, and is to be multiplied by both coverages. The adsorbate's atoms vibrate harmonically on a rigid slab, with imaginary modes and those under 50 cm⁻¹ raised to that, which understates the entropy of what is loosely bound.", "°C": [200, 300, 400], "forward": {"rev-vdW-DF2_zero_point_change_to_the_top_eV": -0.01, "rev-vdW-DF2_prefactor_over_the_top_at_300_°C_per_s": "1.2e+13", "log10_rate_constant_per_s": {"rev-vdW-DF2": [11.2, 11.6, 11.8], "r²SCAN+rVV10": [10.5, 11.0, 11.3], "optB88-vdW": [11.2, 11.6, 11.8], "RPBE": [12.0, 12.2, 12.4], "range": [1.5, 1.2, 1.1], "range_without_RPBE": [0.7, 0.6, 0.5]}}, "backward": {"rev-vdW-DF2_zero_point_change_to_the_top_eV": 0.04, "rev-vdW-DF2_prefactor_over_the_top_at_300_°C_per_s": "1.1e+13", "log10_rate_constant_per_s": {"rev-vdW-DF2": [8.6, 9.4, 10.0], "r²SCAN+rVV10": [7.4, 8.4, 9.1], "optB88-vdW": [10.0, 10.6, 11.0], "RPBE": [9.7, 10.3, 10.7], "range": [2.6, 2.2, 1.9], "range_without_RPBE": [2.6, 2.2, 1.9]}}, "from_the_gas": {"about": "Of an ideal gas that is trapped at every collision, and then either leaves or takes this step, on 15 sites a nm².", "collisions_per_site_and_s_at_10_Pa": [7400.0, 6700.0, 6200.0], "log10_chance_per_collision": {"rev-vdW-DF2": [0.0, 0.0, 0.0], "r²SCAN+rVV10": [0.0, 0.0, 0.0], "optB88-vdW": [0.0, 0.0, 0.0], "RPBE": [-0.1, -0.5, -1.1], "range": [0.1, 0.5, 1.1], "range_without_RPBE": [0.0, 0.0, 0.0]}}}, "in_rev-vdW-DF2": {"apart": {"Al(C2H5)2Cl*": "Al to 1 Al and 2 Ru; C to 1 Ru; Cl to 1 Ru", "Al(C2H5)Cl*": "Al to 1 Al and 2 Ru; Cl to 1 Ru", "C2H5*": "C to 1 Al and 2 Ru; H to 1 Ru (×2); C to 1 Ru"}, "along_the_path": {"before": {"eV_against_the_top_on_the_structures_mesh": -0.12, "parting_Al1–C9_Å": 2.04, "bonded": "Al to 1 Al and 2 Ru; Cl to 1 Ru"}, "top": {"eV_against_the_top_on_the_structures_mesh": 0.0, "parting_Al1–C9_Å": 2.36, "bonded": "Al to 1 Al and 2 Ru; C to 1 Ru; Cl to 1 Ru"}, "after": {"eV_against_the_top_on_the_structures_mesh": -0.15, "parting_Al1–C9_Å": 2.9, "bonded": "Al to 1 Al and 2 Ru; C to 2 Ru; H to 1 Ru; Cl to 1 Ru"}}, "at_the_top": {"bonds_to_the_slab_Å": {"Al1–Ru(s)": [2.45, 2.71], "Al1–Al(s)": [2.69], "C9–Ru(s)": [2.28], "Cl16–Ru(s)": [2.6]}, "own_bonds_Å": {"Al1–C2": 1.99, "C2–C5": 1.53, "Al1–C9": 2.36, "C9–C12": 1.54, "Al1–Cl16": 2.26}, "bader_charge_e": 0.15, "bader_charges_e": {"Al1": 2.01, "C2": -0.64, "C5": 0.02, "C9": -0.39, "C12": 0.01, "Cl16": -0.74}, "work_function_eV": {"clean": 4.91, "with_it": 4.54}, "d_band_centre_of_the_bonded_atoms_when_clean_eV": -0.83, "largest_move_of_a_slab_atom_Å": 0.22, "wavenumbers_cm-1": "97i 55 67 72 88 103 135 140 153 159 184 242 245 265 301 357 380 546 578 606 871 893 930 942 966 979 1150 1154 1190 1209 1323 1355 1368 1378 1386 1424 1428 1429 2573 2670 2876 2894 2897 2933 2942 2946 2963 2987", "structure_Å": "Al1 0.00 0.00 2.10; C2 -1.22 0.91 3.38; H3 -0.89 0.64 4.40; H4 -2.23 0.49 3.26; C5 -1.27 2.44 3.26; H6 -0.28 2.90 3.37; H7 -1.66 2.75 2.25; H8 -1.95 2.90 4.00; C9 -0.64 -2.27 2.29; H10 -1.34 -1.69 2.93; H11 -1.29 -3.15 2.04; C12 0.51 -2.79 3.17; H13 0.13 -3.28 4.08; H14 1.13 -3.52 2.62; H15 1.21 -2.00 3.49; Cl16 2.06 0.77 2.62; Al(s) -1.12 1.01 -0.13; Ru(s) -0.30 -1.49 0.17; Ru(s) 1.48 1.09 0.11"}}, "notes": ["No barrier was sought between the gas and its adsorbed state."], "run_times": ["a search for a fragment's poses with the learned potential PET-MAD (80 atoms): 1,136 s on 16 vCPUs (Intel Xeon).", "a search for a step's saddles with the learned potential PET-MAD (80 atoms): 1,107 s on 16 vCPUs (Intel Xeon).", "rev-vdW-DF2 search for a saddle and its ends in our DFT code, with the learned potential PET-MAD choosing the steps, 2 runs (80 atoms): 476 to 868 s each on 16 vCPUs (Intel Xeon).", "rev-vdW-DF2 relaxation of a slab in our DFT code (64 atoms): 22 s on 16 vCPUs (AMD EPYC).", "rev-vdW-DF2 single point on a slab in our DFT code, with a search for lower electronic states, 3 runs (64 to 80 atoms): 15 to 615 s each on 16 vCPUs (AMD EPYC, Intel Xeon).", "r²SCAN+rVV10 single point on a slab in our DFT code, with a search for lower electronic states, 2 runs (64 to 80 atoms): 102 to 202 s each on 16 vCPUs (AMD EPYC, Intel Xeon).", "optB88-vdW single point on a slab in our DFT code, with a search for lower electronic states, 2 runs (64 to 80 atoms): 29 to 31 s each on 16 vCPUs (AMD EPYC).", "RPBE single point on a slab in our DFT code, with a search for lower electronic states, 2 runs (64 to 80 atoms): 24 to 33 s each on 16 vCPUs (AMD EPYC).", "searches for saddles and their ends with a learned potential, and not DFT (80 atoms): 29 s on one shared H100.", "rev-vdW-DF2 force constants of an adsorbate by finite differences in our DFT code, 3 runs (80 atoms): 293 to 1,050 s each on 16 vCPUs (AMD EPYC, Intel Xeon)."]}